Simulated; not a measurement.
{"formula": "Pd3Se2S", "space_group": "P4_2/mbc", "property": "Bader charges", "method": {"name": "r²SCAN, with Bader's analysis of the density", "program": "our DFT code", "known_error": "In our tests on over 100 crystals, our DFT code's and VASP's mean charges of an element differed by 0.01 e in the median, and by about 0.3 e at most, in perchlorates, where our DFT code's match a calculation with all the electrons."}, "notes": ["Sites are numbered by element in the order of the structure's list, and are given only where an element's atoms differ by 0.05 e or more.", "A Bader charge is not an oxidation state: in a salt it's usually smaller, and in an alloy it also counts how the atoms share the space.", "Our own script averages the atoms' charges, and gives any maximum of the density on a bond between two like atoms of a non-metal or metalloid to those atoms."], "caution": "The crystal's structure or ground state is in some doubt; see the notes after the results.", "structure": {"cell": {"a": 11.483, "c": 6.978}, "sites": [["Pd", "8g", 0.1087, 0.6087, 0.25], ["Pd", "8h", 0.0442, 0.1312, 0], ["Pd", "8h", 0.2223, 0.3605, 0], ["Se", "16i", 0.114, 0.8221, 0.2231], ["S", "8g", 0.4051, 0.9051, 0.25]], "relaxed_in": "r²SCAN", "starting_structure": "a calculated one from the Materials Project"}, "values": {"mean_charges_e": {"Pd": 0.27, "Se": -0.2, "S": -0.4}, "charges_of_unlike_sites_e": {"Pd1": 0.3, "Pd2": 0.2, "Pd3": 0.3}, "mean_basin_volumes_Å3": {"Pd": 18.5, "Se": 20.6, "S": 18.3}}, "ground_state": {"method": "r²SCAN", "program": "our DFT code", "energy_above_hull_meV_per_atom": 0, "magnetic_order": "none"}, "notes_on_the_results": {"notes": ["The remaining notes are on the crystal's structure and ground state.", "In r²SCAN, a gap as narrow as this crystal's is often half the real one, or less."]}, "run_times": {"this_property": ["Our DFT code, r²SCAN single point with Bader charges (48 atoms, 54 k-points): 68 s on 16 vCPUs (Intel Xeon)."]}}